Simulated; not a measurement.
{"property": "hyperfine couplings of a paramagnetic defect, as ESR and ENDOR would see them", "host": "monoclinic HfO₂", "formula": "HfO2", "defect": "In on a site of Hf next to an interstitial Cu", "symbol": "In_Hf–Cu_i", "charge": -1, "spin_S": "1/2", "method": "Every coupling is calculated by DFT, and not measured, in the plane-wave PAW program VASP 6.6.1 (a patched build), with the tensors as in Szász, Hornos, Marsman and Gali (Phys. Rev. B 88, 075202). Each is under its method's name: the screened hybrid HSE06; DD-PBE0, an unscreened hybrid with a share of 1/ε∞ = 0.22 of exact exchange (with ε∞ from r²SCAN in our DFT code); the meta-GGA r²SCAN; or the GGA PBEsol. With less exact exchange a trapped carrier tends to spread further. The cell has 144 sites, on r²SCAN's lattice from our DFT code, with the Γ point alone, a cutoff of 450 eV and the PAW files Cu_pv, Hf_sv, In_d and O. The starting structure and the spin came from an earlier search over sites, shapes and spins, in r²SCAN and HSE06 in our DFT code. HSE06 relaxed it at that spin, aiming at forces under 0.05 eV/Å. Each method was then made self-consistent at that one structure and spin, from HSE06's orbitals. The contact term includes VASP's perturbative term for the core's polarisation at Cu and O, which VASP finds with a GGA's potential in every method. It leaves out the frozen core's polarisation at Hf and In. No quadrupole coupling is given for Hf, as the field gradient there depends too much on the PAW file or on spin–orbit coupling. The calculation is scalar-relativistic, with no spin–orbit coupling, and so has no g shift and no orbital term. It has no vibrations either. Nuclear spins, moments and abundances are from EasySpin's table, after Stone (IAEA INDC(NDS)-0658 and 0650).", "lab_check": "For transition-metal guests' own nuclei, the method missed its check against 28 measured couplings: HSE06's median error in a coupling's size was 39%, with 8 within 30%. DD-PBE0's was 39%, r²SCAN's 51% and PBEsol's 48%. Even the 16 d³ and d⁵ ions of V to Fe, which have little orbital moment, were all too small in size in HSE06, by 30 to 57%. The 5 d⁷ and d⁸ ions of Co, Ni and Cu, whose orbital term is left out, were all too large, by 15 to 216%. For nuclei other than transition-metal guests' own, the method passed its check against 73 measured couplings of 45 centres: HSE06's median error in a coupling's size was 7%, with 65 within 30%. DD-PBE0's was 7%, r²SCAN's 10% and PBEsol's 19%. HSE06's median error in 16 measured quadrupole couplings' sizes was 8%, and 58 of 71 centres had the point group of their source's model. Signs weren't checked, and many of the measured values were read from abstracts or from others' tables. Another 8 measured centres have no finished calculation.", "known_error": "In tests in HSE06 on a few centres, the largest coupling of the atom with the most spin changed by up to 7% in a cell twice as large (5 centres, in SiC, AlN, Si₃N₄ and HfO₂), by up to 3% with a higher cutoff and finer grids (9 centres), and by under 1% when relaxed further (10). In the first two of those tests, weaker couplings changed by up to 11% and 6%. All of those were at the Γ point. For five more centres in smaller cells of InGaZnO₄, In₂O₃ and ZnO, three of them at a mean-value point, the higher cutoff and finer grids changed none by over 4%. In narrower gaps the spin reaches further, and the errors are larger: for Se⁺ in Si, in PBEsol, 512 sites on a mesh changed the nearest Si's coupling by about 20%, and a weaker one by over a factor of two. Each PAW file was tested on a few small radicals or free ions, against all-electron X2C in PySCF in the same functional, with the coupling's operator by our own code. Each isotope below has VASP's error in a for the worst test with s-like spin, and for the worst with pure p or d spin, whose a comes from polarisation alone, where there was such a test. Those errors are percentages of the all-electron HSE06 value, and a positive one lies on the side away from zero. With p or d spin, much of r²SCAN's and PBEsol's difference from HSE06 in a is this error in the core's treatment, so b and the atoms' spins compare the functionals more fairly. The field gradients weren't tested in that way. Quadrupole couplings of B, Zn, Ga, Ge and In may be somewhat off. Searching 61 defects again, with three times the random moves, found a lower state at 7 of their 183 stable charges (4%).", "definitions": "Couplings are for H = S·A·I, with the state's whole spin S, and include the sign of the isotope's magnetic moment. The isotropic part a is the contact term. The axial part b is half of the dipolar principal value of largest size, so an axial tensor has a + 2b along its axis and a − b across it. At g = 2, 28.0 MHz splits a line by 1 mT. Vzz is the electric field gradient's principal value of largest size, and η is |Vxx − Vyy|/|Vzz|. In the methods other than HSE06, b and Vzz are from the principal values whose axes lie nearest to HSE06's. An atom's spin is the net spin, in electrons, of all the space that is nearer to it than to any other atom, so a vacancy's is shared among its neighbours. The parts by angular momentum are those within its PAW sphere, which misses much of a diffuse orbital and can take in some of a neighbour's. Places are in Å from the defect's middle. They and the axes are in the Cartesian frame of the primitive cell below. A small v is a vacancy.", "notes": ["In the search this charge was never the lowest, at any Fermi level in the gap, so it would be seen only out of equilibrium, as after light or irradiation.", "Spin lies in the d shell of Hf. Except in high-spin d⁵ and octahedral d³, the missing orbital term can change its couplings by up to a factor of three, or even their sign."], "structure_in_HSE06": {"in_words": "One Cu lies between the sites, with 4 O at 1.96 to 2.42 Å, 1 In at 2.58 Å and 3 Hf at 2.58 to 2.76 Å. One In lies on a 7-fold site of Hf, with 7 O at 2.16 to 2.34 Å and 1 Cu at 2.58 Å. Those two atoms are 2.58 Å apart.", "atoms_as_element_x_y_z_spin": ["Cu 1.22 0.04 -0.44 0.26", "In -1.22 -0.04 0.44 0.00", "O 0.09 1.64 -0.34 0.00", "O 0.53 -1.31 0.83 0.08", "O -2.72 1.18 1.39 0.00", "O -1.75 -1.49 -1.09 0.00", "O -0.31 0.68 2.31 0.00", "O -2.25 -1.60 1.61 0.00", "O 3.00 1.13 -1.32 0.07", "O -2.24 1.10 -1.34 0.00", "O 2.47 1.16 1.31 0.01", "Hf 2.31 -0.43 -2.73 0.17", "O 1.15 -2.04 -2.08 0.05", "Hf 1.86 -2.55 -0.15 0.10", "O 0.56 0.68 -2.98 0.02", "Hf 1.86 2.70 -0.09 0.00", "O 3.56 -1.51 -1.13 0.07", "Hf 4.04 0.00 0.32 0.05"]}, "spin_on_all_atoms_by_element": {"HSE06": {"Cu": 0.26, "Hf": 0.37, "In": 0.0, "O": 0.36}, "DD-PBE0": {"Cu": 0.26, "Hf": 0.37, "In": 0.0, "O": 0.37}, "r²SCAN": {"Cu": 0.27, "Hf": 0.36, "In": 0.0, "O": 0.37}, "PBEsol": {"Cu": 0.26, "Hf": 0.35, "In": 0.0, "O": 0.39}}, "isotopes": {"⁶³Cu": {"I": "3/2", "γ/2π_MHz/T": 11.3, "Q_barn": -0.22, "natural_abundance_percent": 69.17, "tests_on_radicals": {"with pure d spin": {"all_electron_a_in_HSE06_MHz": -367, "VASP's_error_percent": {"HSE06": -21, "r²SCAN": 2}}, "with s-like spin": {"all_electron_a_in_HSE06_MHz": 5937, "VASP's_error_percent": {"HSE06": 1, "r²SCAN": 1, "PBEsol": 3}}, "VASP's_error_in_b_in_HSE06_percent": 6}}, "¹¹⁵In": {"I": "9/2", "γ/2π_MHz/T": 9.386, "Q_barn": 0.77, "natural_abundance_percent": 95.71, "tests_on_radicals": {"with s-like spin": {"all_electron_a_in_HSE06_MHz": 3007, "VASP's_error_percent": {"HSE06": -3, "r²SCAN": 0, "PBEsol": 1}}, "with pure p spin": {"all_electron_a_in_HSE06_MHz": -489, "VASP's_error_percent": {"HSE06": -3, "r²SCAN": 2, "PBEsol": -2}}, "VASP's_error_in_b_in_HSE06_percent": 0}}, "¹⁷O": {"I": "5/2", "γ/2π_MHz/T": -5.774, "Q_barn": -0.0256, "natural_abundance_percent": 0.038, "tests_on_radicals": {"with s-like spin": {"all_electron_a_in_HSE06_MHz": -275, "VASP's_error_percent": {"HSE06": 3, "r²SCAN": 15, "PBEsol": 6}}, "with pure p spin": {"all_electron_a_in_HSE06_MHz": -58.8, "VASP's_error_percent": {"HSE06": 5, "r²SCAN": 69, "PBEsol": 19}}, "VASP's_error_in_b_in_HSE06_percent": 2}}, "¹⁷⁷Hf": {"I": "7/2", "γ/2π_MHz/T": 1.728, "Q_barn": 3.37, "natural_abundance_percent": 18.6, "tests_on_radicals": {"with pure d spin": "none", "with s-like spin": {"all_electron_a_in_HSE06_MHz": 511, "VASP's_error_percent": {"HSE06": 10, "r²SCAN": 10, "PBEsol": 12}}, "VASP's_error_in_b_in_HSE06_percent": -7}}}, "about_the_shells": "No symmetry was imposed on the runs. The approximate point group has those of the crystal's operations that keep the nearby atoms within 0.07 Å (0.2 Å in a flexible network, if its bonds match), and the main spins and their couplings within 15%, in HSE06 or on a mesh if one was run. Spins and tensors are averaged over it, since the supercell and its k-point often have less symmetry than the defect. Where they split like nuclei by more than that, the group found is too low. A shell is the nuclei of one element that lie about as far from the defect's middle and whose principal values match within about 5% of the largest, by symmetry or by chance. Its values are their mean, and its place, neighbours and axis are those of one of them. Only the defect's own atoms, those with the most spin and the most strongly coupled are given, and none that lies nearly as close to the defect's image in the next cell. The values are for one frozen structure, whose spin can be gathered on fewer atoms than ESR finds. A real centre that hops or tunnels between like distortions shows their average, and one on another of the host's sites may differ.", "approximate_point_group": "C1", "shells": [{"nucleus": "⁶³Cu", "count": 1, "role": "the defect's own and the one with the most spin in HSE06", "place_Å": "1.22 0.04 -0.44", "neighbours": "3 O at 1.96 to 2.27 Å, 1 In at 2.58 Å and 3 Hf at 2.58 to 2.76 Å", "spin_on_each_atom": {"HSE06": 0.264, "DD-PBE0": 0.264, "r²SCAN": 0.268, "PBEsol": 0.255}, "spin_in_its_sphere_in_HSE06": {"s": 0.076, "p": 0.033, "d": 0.006}, "isotropic_a_MHz": {"HSE06": 2038, "DD-PBE0": 2038, "r²SCAN": 2136, "PBEsol": 1965}, "core's_part_of_a_in_HSE06_MHz": 8.56, "axial_b_MHz": {"HSE06": 44.1, "DD-PBE0": 43.5, "r²SCAN": 43.3, "PBEsol": 37.1}, "principal_values_in_HSE06_MHz": [2126, 2015, 1971], "axis_of_b_in_HSE06": "0.70 -0.41 -0.59", "quadrupole_coupling_eQVzz/h_MHz": {"HSE06": -45.9, "DD-PBE0": -44.9, "r²SCAN": -42.2, "PBEsol": -34.9}, "η_in_HSE06": 0.45}, {"nucleus": "¹¹⁵In", "count": 1, "role": "the defect's own", "place_Å": "-1.22 -0.04 0.44", "from_the_nearest_atom_with_the_most_spin_Å": 2.58, "neighbours": "7 O at 2.16 to 2.34 Å and 1 Cu at 2.58 Å", "spin_on_each_atom": {"HSE06": 0.001, "DD-PBE0": 0.001, "r²SCAN": 0.001, "PBEsol": 0.003}, "spin_in_its_sphere_in_HSE06": {"s": 0.001}, "isotropic_a_MHz": {"HSE06": 17.9, "DD-PBE0": 20.2, "r²SCAN": 38.6, "PBEsol": 74.3}, "axial_b_MHz": {"HSE06": -0.53, "DD-PBE0": -0.52, "r²SCAN": -0.55, "PBEsol": -0.44}, "principal_values_in_HSE06_MHz": [18.8, 18.2, 16.9], "axis_of_b_in_HSE06": "0.84 -0.54 -0.06", "quadrupole_coupling_eQVzz/h_MHz": {"HSE06": -81.4, "DD-PBE0": -81.2, "r²SCAN": -79.2, "PBEsol": -79.3}, "η_in_HSE06": 0.73}, {"nucleus": "¹⁷O", "count": 1, "place_Å": "3.00 1.13 -1.32", "from_the_nearest_atom_with_the_most_spin_Å": 2.27, "neighbours": "4 Hf at 2.09 to 2.30 Å and 1 Cu at 2.27 Å", "spin_on_each_atom": {"HSE06": 0.072, "DD-PBE0": 0.072, "r²SCAN": 0.073, "PBEsol": 0.073}, "spin_in_its_sphere_in_HSE06": {"s": 0.005, "p": 0.043}, "isotropic_a_MHz": {"HSE06": -47.8, "DD-PBE0": -47.6, "r²SCAN": -54.0, "PBEsol": -42.9}, "core's_part_of_a_in_HSE06_MHz": 7.2, "axial_b_MHz": {"HSE06": -9.73, "DD-PBE0": -9.84, "r²SCAN": -9.87, "PBEsol": -9.75}, "principal_values_in_HSE06_MHz": [-67.3, -38.2, -38.0], "axis_of_b_in_HSE06": "0.82 0.39 -0.42", "quadrupole_coupling_eQVzz/h_MHz": {"HSE06": 1.1, "DD-PBE0": 1.1, "r²SCAN": 1.11, "PBEsol": 1.15}, "η_in_HSE06": 0.26}, {"nucleus": "¹⁷O", "count": 1, "place_Å": "0.53 -1.31 0.83", "from_the_nearest_atom_with_the_most_spin_Å": 1.97, "neighbours": "1 Cu at 1.97 Å, 2 Hf at 2.07 to 2.12 Å and 1 In at 2.20 Å", "spin_on_each_atom": {"HSE06": 0.076, "DD-PBE0": 0.077, "r²SCAN": 0.08, "PBEsol": 0.081}, "spin_in_its_sphere_in_HSE06": {"s": 0.004, "p": 0.06}, "isotropic_a_MHz": {"HSE06": -30.8, "DD-PBE0": -30.6, "r²SCAN": -37.3, "PBEsol": -29.7}, "core's_part_of_a_in_HSE06_MHz": 10.5, "axial_b_MHz": {"HSE06": -12.9, "DD-PBE0": -13.0, "r²SCAN": -13.4, "PBEsol": -13.0}, "principal_values_in_HSE06_MHz": [-56.6, -18.1, -17.7], "axis_of_b_in_HSE06": "-0.41 -0.63 0.66", "quadrupole_coupling_eQVzz/h_MHz": {"HSE06": -2.28, "DD-PBE0": -2.31, "r²SCAN": -2.39, "PBEsol": -2.45}, "η_in_HSE06": 0.3}, {"nucleus": "¹⁷⁷Hf", "count": 1, "place_Å": "2.31 -0.43 -2.73", "from_the_nearest_atom_with_the_most_spin_Å": 2.58, "neighbours": "7 O at 2.08 to 2.30 Å and 1 Cu at 2.58 Å", "spin_on_each_atom": {"HSE06": 0.168, "DD-PBE0": 0.165, "r²SCAN": 0.16, "PBEsol": 0.141}, "spin_in_its_sphere_in_HSE06": {"s": 0.002, "p": 0.005, "d": 0.149}, "isotropic_a_MHz": {"HSE06": 32.4, "DD-PBE0": 32.6, "r²SCAN": 32.2}, "axial_b_MHz": {"HSE06": 8.7, "DD-PBE0": 8.78, "r²SCAN": 7.97, "PBEsol": 8.04}, "principal_values_in_HSE06_MHz": [49.8, 25.6, 21.9], "axis_of_b_in_HSE06": "-0.50 0.16 0.85"}, {"nucleus": "¹⁷⁷Hf", "count": 1, "place_Å": "4.53 2.18 -2.28", "from_the_nearest_atom_with_the_most_spin_Å": 4.36, "neighbours": "7 O at 2.04 to 2.28 Å", "spin_on_each_atom": {"HSE06": 0.017, "DD-PBE0": 0.018, "r²SCAN": 0.02, "PBEsol": 0.022}, "spin_in_its_sphere_in_HSE06": {"s": 0.001, "p": 0.001, "d": 0.017}, "isotropic_a_MHz": {"HSE06": 39.5, "DD-PBE0": 40.2, "r²SCAN": 38.7, "PBEsol": 44.3}, "axial_b_MHz": {"HSE06": 1.15, "DD-PBE0": 1.18, "r²SCAN": 1.05, "PBEsol": 1.3}, "principal_values_in_HSE06_MHz": [41.8, 38.7, 38.0], "axis_of_b_in_HSE06": "0.75 0.59 -0.32"}, {"nucleus": "¹⁷O", "count": 1, "place_Å": "3.56 -1.51 -1.13", "from_the_nearest_atom_with_the_most_spin_Å": 2.89, "neighbours": "4 Hf at 2.12 to 2.30 Å", "spin_on_each_atom": {"HSE06": 0.067, "DD-PBE0": 0.067, "r²SCAN": 0.063, "PBEsol": 0.06}, "spin_in_its_sphere_in_HSE06": {"s": 0.002, "p": 0.031}, "isotropic_a_MHz": {"HSE06": -15.3, "DD-PBE0": -14.8, "r²SCAN": -18.7, "PBEsol": -9.27}, "core's_part_of_a_in_HSE06_MHz": 5.56, "axial_b_MHz": {"HSE06": -7.5, "DD-PBE0": -7.47, "r²SCAN": -7.38, "PBEsol": -6.7}, "principal_values_in_HSE06_MHz": [-30.3, -7.92, -7.74], "axis_of_b_in_HSE06": "0.81 -0.47 -0.35", "quadrupole_coupling_eQVzz/h_MHz": {"HSE06": -0.47, "DD-PBE0": -0.46, "r²SCAN": -0.47, "PBEsol": -0.4}, "η_in_HSE06": 0.39}, {"nucleus": "¹⁷⁷Hf", "count": 1, "place_Å": "1.86 -2.55 -0.15", "from_the_nearest_atom_with_the_most_spin_Å": 2.69, "neighbours": "7 O at 2.07 to 2.28 Å and 1 Cu at 2.69 Å", "spin_on_each_atom": {"HSE06": 0.098, "DD-PBE0": 0.097, "r²SCAN": 0.089, "PBEsol": 0.084}, "spin_in_its_sphere_in_HSE06": {"s": 0.001, "p": 0.002, "d": 0.083}, "isotropic_a_MHz": {"HSE06": -0.35, "DD-PBE0": 0.36, "r²SCAN": -2.97}, "axial_b_MHz": {"HSE06": 3.48, "DD-PBE0": 3.53, "r²SCAN": 3.03, "PBEsol": 3.04}, "principal_values_in_HSE06_MHz": [6.61, -5.07, -2.6], "axis_of_b_in_HSE06": "-0.08 0.99 -0.10"}], "agreement_between_methods": {"about": "Each is against HSE06. The overlap is 1 − Σ|s − s′|/Σ(|s| + |s′|) over all atoms, and is 1 where their spins are the same. The counts and the mean are over the shells above that have a principal value of 5 MHz or more in HSE06, and the mean is of the changes' sizes, in the principal value whose axis lies nearest to that of HSE06's largest. DD-PBE0 has nearly HSE06's share of exact exchange in this host, so their agreement is little test.", "DD-PBE0": {"overlap_of_the_atoms'_spins": 0.99, "shells_with_the_same_sign_of_a": "7 of 8", "same_strongest_shell": true, "mean_change_in_the_largest_principal_value_percent": 4}, "r²SCAN": {"overlap_of_the_atoms'_spins": 0.97, "shells_with_the_same_sign_of_a": "8 of 8", "same_strongest_shell": true, "mean_change_in_the_largest_principal_value_percent": 26}, "PBEsol": {"overlap_of_the_atoms'_spins": 0.93, "shells_with_the_same_sign_of_a": "7 of 8", "same_strongest_shell": true, "mean_change_in_the_largest_principal_value_percent": 51}}, "host_crystal": {"space_group": "P2_1/c", "primitive_cell_Å": ["5.1136 0.0000 -0.0068", "0.0000 5.1816 0.0000", "-0.8647 0.0000 5.2237"], "supercell_matrix": [[-1, 2, -1], [1, 2, 1], [2, -1, -1]], "nearest_image_Å": 12.4}, "run_times": ["a rough start in PBEsol or PBEsol+U, an HSE06 relaxation, and the couplings in HSE06 and then in the three other methods, in VASP (145 atoms): 10,057 s on 16 vCPUs (Intel Xeon)."]}